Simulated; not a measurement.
{"formula": "CeCuAl3", "space_group": "I4mm", "property": "surface energy and work function", "of": {"face": "(1 0 1)", "terminations": ["half a plane of Ce, with Al at 0.99 Å and Al at 1.61 Å beneath it as cut", "half a plane of Ce, with Al at 0.98 Å and Cu at 1.44 Å beneath it as cut"]}, "method": {"name": "r²SCAN on a slab", "program": "dft"}, "notes": ["The cut leaves half of one plane on each side, and a face that ends in a whole plane can have very different values.", "The cut breaks 24.8 Ce–Al (3.14 to 3.40 Å), 12.4 Al–Al (2.70 to 2.99 Å), 8.3 Ce–Cu (3.31 Å) and 4.1 Cu–Al (2.45 Å) bonds per nm², for the two new faces together.", "The slab's two sides differ, so its energy and stress are their means, and any pair of numbers is in the order of the terminations.", "The slab is bare and stoichiometric. A learned potential (PET-OMat) chose its cut and starting positions, from which r²SCAN relaxed it, with its middle held.", "The remaining notes are on the crystal's structure and ground state.", "r²SCAN leaves the 4f electron of trivalent Ce at the Fermi level, which can make an insulator a metal. A partly filled 4f shell has several states in r²SCAN, and a calculation can end in one that is up to 0.1 eV per atom above the lowest.", "r²SCAN can give a metal moments that are too large, or that the real one lacks, and can choose the wrong order."], "caution": "Some of these results are doubtful; see the notes after them.", "values": {"mean_surface_energy_J_per_m2": null, "work_function_eV": null}, "structure": {"cell": {"a": 4.228, "c": 10.621}, "sites": [["Ce", "2a", 0, 0, 0], ["Cu", "2a", 0, 0, 0.3655], ["Al", "2a", 0, 0, 0.5907], ["Al", "4b", 0, 0.5, 0.2491]], "relaxed_in": "r²SCAN", "starting_structure": "a calculated one from the Materials Project", "slab": {"atoms": 40, "thickness_A": 15.7, "surface_cell": {"a": 4.23, "b": 11.43, "gamma": 90.0}}}, "ground_state": {"method": "r²SCAN", "program": "dft", "energy_above_hull_meV_per_atom": 0, "magnetic_order": "antiferromagnetic", "kind_of_order_is_decided_in_this_method": false}, "notes_on_the_results": {"notes": ["Those differ slightly, which adds to the error of any difference between the runs, and can by itself fail a check.", "The slab, or the cell that it's set against, may not have kept the crystal's state of spins and orbitals. So its figures are unreliable, and none is given as a value.", "The remaining notes are on the crystal's structure and ground state.", "The magnetic order is undecided, since the lowest states are too close to rank with confidence."], "on_the_method": {"known_error": "None applies, since it gives no value."}}, "run_times": {"this_property": ["The learned potential PET-OMat, first guess at the structure, which DFT may not use (10 atoms): 12 s on 4 vCPUs (AMD EPYC).", "The learned potential PET-OMat, screening and relaxations of candidate slabs, 3 runs (at most 96 atoms): from 34 s (1 face) to 99 s (12 faces) on 16 vCPUs (Intel Xeon), summing to 2.8 min.", "r²SCAN relaxation in a fixed cell (40 atoms, 25 k-points, spin-polarised, cell with vacuum, 4 steps): 5.2 min on 16 vCPUs (AMD EPYC).", "r²SCAN single point, 4 runs (spin-polarised): from 80 s (10 atoms, 1,225 k-points) to 11 min (40 atoms, 49 k-points, cell with vacuum) on 16 vCPUs (AMD EPYC), summing to 19 min.", "r²SCAN relaxation in a fixed cell, with its SCF unconverged, 4 runs (spin-polarised, cell with vacuum): from 7.0 min (20 atoms, 45 k-points) to 20 min (40 atoms, 36 k-points) on 16 vCPUs (AMD EPYC), summing to 47 min.", "r²SCAN relaxation in a fixed cell, 4 runs (spin-polarised, cell with vacuum): from 23 min (20 atoms, 45 k-points, 4 steps) to 1.8 h (40 atoms, 36 k-points, 5 steps) on 32 vCPUs (AMD EPYC), summing to 3.1 h.", "r²SCAN single point, 4 runs (spin-polarised): from 2.6 min (10 atoms, 1,183 k-points) to 63 min (20 atoms, 169 k-points, cell with vacuum) on 16 vCPUs (AMD EPYC), summing to 1.9 h.", "r²SCAN single point (40 atoms, 65 k-points, spin-polarised, cell with vacuum): 85 min on 32 vCPUs (AMD EPYC).", "r²SCAN single point, with its SCF unconverged (40 atoms, 65 k-points, spin-polarised, cell with vacuum): 25 min on 16 vCPUs (AMD EPYC).", "Together these used 200 vCPU-hours.", "These runs were for 5 cuts of its faces together."]}}